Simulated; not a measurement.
{"formula": "CaTe", "space_group": "P6_3/mmc", "property": "effective masses", "method": {"name": "r²SCAN+rVV10 without spin–orbit coupling or phonons, as the bare bands' conductivity masses, averaged over each edge's carriers at 300 K", "program": "The DFT code and BoltzTraP2 26.3.1", "known_error": "In our tests against HSE06 with spin–orbit coupling, r²SCAN's mean masses were 8% off for the electrons of 12 semiconductors and 13% off for the holes of nine, which were mostly too light."}, "notes": ["A carrier's mass is the harmonic mean over directions.", "The distance to the next band is the least at one k-point, among the states within 0.1 eV of the edge.", "Spin–orbit coupling on its heavy atoms can change the masses markedly.", "Spin–orbit coupling splits a degenerate valence top, and can make the holes' density-of-states mass lighter.", "The remaining notes are on the crystal's structure and ground state.", "The gap in r²SCAN+rVV10 is typically 20 to 30% too narrow, by our tests.", "With spin–orbit coupling a gap in r²SCAN+rVV10 is usually too narrow, so it needn't be nearer the real one than the gap without."], "structure": {"cell": {"a": 4.43, "c": 7.601}, "sites": [["Ca", "2a", 0, 0, 0], ["Te", "2c", "1/3", "2/3", 0.25]], "relaxed_in": "r²SCAN+rVV10", "starting_structure": "a calculated one from the Alexandria database"}, "values": {"electron_mass_mₑ": 0.43, "electron_masses_by_direction_mₑ": {"in the ab plane": 0.36, "along c": 0.76}, "electron_density_of_states_mass_mₑ": 1.2, "effective_density_of_conduction_states_at_300_K_per_cm3": 3.2e+19, "conduction_bottom_at": "M", "distance_to_the_next_conduction_band_eV": 1.19, "hole_mass_mₑ": 0.51, "hole_masses_by_direction_mₑ": {"in the ab plane": 0.45, "along c": 0.71}, "hole_density_of_states_mass_mₑ": 0.8, "effective_density_of_valence_states_at_300_K_per_cm3": 1.8e+19, "valence_top_at": "Γ", "distance_to_the_next_valence_band_eV": 0.0}, "ground_state": {"method": "r²SCAN+rVV10", "program": "dft", "energy_above_hull_meV_per_atom": 42, "magnetic_order": "none"}, "notes_on_the_results": {"notes": ["Two bands meet at the valence top, to within 5 meV.", "The remaining notes are on the crystal's structure and ground state.", "The crystal lies 42 meV per atom above another structure of this formula, a measured one (COD 9008608) in space group Fm-3m."]}, "run_times": {"this_property": ["r²SCAN+rVV10 single point with band energies, 4 runs (4 atoms, 75 k-points): from 8 s (bands at 54 k-points) to 10 s (bands at 183 k-points) on 4 vCPUs (AMD EPYC), summing to 37 s.", "r²SCAN+rVV10 single point with band energies, 2 runs (4 atoms, 75 k-points, bands at 320 k-points): 6 to 9 s each on 16 vCPUs (AMD EPYC).", "BoltzTraP2, band interpolation and Boltzmann transport (4 atoms, 4 bands, 405 irreducible k-points): 31 s on 4 vCPUs (AMD EPYC).", "Together these used 8.5 vCPU-minutes."]}}